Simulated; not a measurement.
{"formula": "Cu3Ge", "space_group": "I4/mmm", "property": "electric field gradients and quadrupole couplings", "method": {"name": "r²SCAN", "program": "dft", "known_error": "In our tests on 74 crystals, 83 quadrupole couplings of various elements lay typically 10% from the measured ones, and within 25% four times in five, though small ones can be far off."}, "notes": ["The gradients are for atoms at rest. Vzz is the tensor's principal value of largest size. A coupling is the size of eQVzz/h, for the isotope's tabulated quadrupole moment Q (Stone, IAEA, INDC(NDS)-0833, 2021). A site's number counts its element's sites in the structure's order."], "caution": "Some of these results are doubtful; see the notes after them.", "values": {"sites": {"Cu1": {"Vzz_1e21_V_per_m2": -1.67, "asymmetry": 0.0, "Vzz_axis": "along c", "isotope": "63Cu", "quadrupole_coupling_size_MHz": 8.88, "highest_NQR_line_MHz": 4.44}, "Cu2": {"Vzz_1e21_V_per_m2": 1.08, "asymmetry": 0.0, "Vzz_axis": "along c", "isotope": "63Cu", "quadrupole_coupling_size_MHz": 5.77, "highest_NQR_line_MHz": 2.88}, "Ge": {"Vzz_1e21_V_per_m2": 1.53, "asymmetry": 0.0, "isotope": "73Ge", "quadrupole_coupling_size_MHz": 7.23, "highest_NQR_line_MHz": 1.2}}}, "structure": {"cell": {"a": 3.682, "c": 7.299}, "sites": [["Cu", "2a", 0, 0, 0], ["Cu", "4d", 0, 0.5, 0.25], ["Ge", "2b", 0, 0, 0.5]], "relaxed_in": "r²SCAN", "starting_structure": "a calculated one from the Alexandria database"}, "ground_state": {"method": "r²SCAN", "program": "dft", "energy_above_hull_meV_per_atom": 40, "magnetic_order": "none"}, "notes_on_the_results": {"notes": ["By Löwdin's projections, Cu1's d orbitals hold 9.75 electrons, and dxy + dx²−y² − (dxz + dyz)/2 − dz² is −0.04, with z along the axis of Vzz; Cu2's d orbitals hold 9.75 electrons, and dxy + dx²−y² − (dxz + dyz)/2 − dz² is +0.03, with z along the axis of Vzz. These counts move charge from anions to cations, so they compare only between sites with like neighbours, and to about 0.03 electron. A positive imbalance makes Vzz more positive, but uneven p orbitals, which aren't counted, often outweigh it.", "At Ge, a coarser mesh of k-points may change the gradient by up to a quarter, or by 0.04 × 10²¹ V/m² where it is small.", "The remaining notes are on the crystal's structure and ground state.", "Another structure of this formula, one from the Materials Project in space group Pmmn, lies 24 meV per atom below the crystal."]}, "run_times": {"this_property": ["r²SCAN single point with electric field gradients (4 atoms, 21,296 k-points): 16 s on 16 vCPUs (AMD EPYC).", "r²SCAN single point with electric field gradients (4 atoms, 8,192 k-points): 30 s on 4 vCPUs (AMD EPYC).", "r²SCAN single point (4 atoms, 4,500 k-points): 23 s on 4 vCPUs (AMD EPYC).", "Together these used 7.8 vCPU-minutes."]}}